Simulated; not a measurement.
{"material": "amorphous SiO₂/largely crystalline HfO₂ with an oxide layer of 75% In and 25% Ge", "family": "dipole layers between amorphous silica and largely crystalline hafnia", "design": {"dopant": "Ge", "codopant": "In", "share": 75}, "added_cations_1e14_per_cm2": {"Ge": 1.81, "In": 5.44}, "method": "Learned potentials made this structure. NEP89 quenched the two films, and PET-MAD relaxed them, and then, with every mass set to 25 u, melted the middle of the stack at 5000 K, held it at 3200 K for 4.5 ps, cooled it to 1400 K in 9 ps and then to 100 K, and relaxed it. r²SCAN at 500 eV (PAW, Γ point, dipole correction) then relaxed it for up to 12 steps, towards 0.12 eV/Å. Atoms tagged 0 stayed where the potentials put them, and those tagged 2 moved as one body. The undoped stacks' and crystalline oxides' values were calculated beforehand in the DFT code, with the same PAW files. A threshold shift is the vacuum step of a blank, which is the same stack with a layer of HfO₂, less this stack's.", "check_against_measurements": "This method missed its check: for six elements, differences between mean shifts were 0.32 V off, where 0.25 was allowed and predicting no change gives 0.44. That supports a large change's direction, and not its size. The other quantities are unchecked. No measured shift was compared for Ge. No measured shift was compared for In.", "limits": "There is no silicon channel, gate metal or fixed charge, and the layer was put at the interface by hand. The potentials have no explicit long-range electrostatics. PET-MAD's energies favour large dipoles more than r²SCAN's do, so it probably exaggerates differences between layers. The slab's free faces can set its gap. The melt's height is fixed by an assumed volume for each oxide, which the added thickness mostly repeats.", "note": "This is one small glass. Its step scatters from glass to glass by 0.6 to 1.2 V, depending on the layer, so only the mean of many is a prediction. A state's shares are as the DFT code divides it among the atoms, and another division would give other shares.", "zero_of_the_shifts": "The blank only adds HfO₂ to HfO₂, which should shift nothing, yet its vacuum step lies 0.26 ± 0.05 V from that of the stack with no layer, for an unknown cause. So the zero of these shifts is unsure by about that much, and those from the blank were mostly more negative than the measured ones. This layer's mean shift is negative from the blank and positive from the stack with no layer, so the calculation doesn't show which way it moves a threshold.", "threshold_shift_of_all_cells_V": {"mean": -0.143, "standard_error": 0.076, "cells": 127, "mean_from_the_stack_with_no_layer": 0.118}, "r2SCAN": {"vacuum_step_hafnia_less_silica_eV": -1.314, "slab_gap_eV": 3.156, "highest_filled_state_shares": {"O": 0.95, "Si": 0.0, "Hf": 0.05, "In": 0.0, "Ge": 0.0}, "lowest_empty_state_shares": {"O": 0.55, "Si": 0.02, "Hf": 0.06, "In": 0.35, "Ge": 0.02}, "threshold_shift_V": -0.346, "largest_force_left_eV_per_angstrom": 0.077, "dopants": {"Ge": {"effective_coordination_number": 4.45, "oxygen_bond_angstrom": 1.8, "share_of_its_oxygens_on_Si": 0.0, "share_of_its_oxygens_on_Hf": 1.0}, "In": {"effective_coordination_number": 4.67, "oxygen_bond_angstrom": 2.131, "share_of_its_oxygens_on_Si": 0.29, "share_of_its_oxygens_on_Hf": 0.71}}, "Si_O_Si_bridges": 42, "oxygens_on_one_Si": 12, "O_O_bonds": 0}, "structure_from_the_learned_potentials": {"cell_angstrom": [10.5, 10.5, 29.0], "elements": "O O O O O O Si O O O O Si O Si O O O O O O Si Si O O O Si O O Si Si O O Si O O O Si Si O O O Si O Si O Si O O O O O Si Si Si O O Si Si O Si O Si O Si O O O Si O O O Si O Hf Hf O O Hf O Hf Hf O O Hf O O Hf O O O O O Hf Hf Hf O O O O O O Hf O Hf O O O Hf O Hf O Hf Hf Hf O O Hf O O O O O O Hf O O O O O O O O Hf O O O Hf Hf O O Hf Hf O O O In In O In O Ge O O In In O O O O Ge O In O O O", "tags": "011100101001001010101011100101000010110010110100011001110010010011011101122211221122222221111111222122221222111221111121211112221121122121222111111111111111111111111", "positions_angstrom": [[5.513, 0.102, 5.524], [6.794, 2.81, 11.104], [10.483, 5.958, 12.241], [6.101, 7.403, 10.612], [1.048, 9.253, 6.287], [4.401, 6.578, 8.412], [4.331, 3.391, 9.62], [0.268, 1.223, 5.483], [4.484, 1.957, 10.366], [9.171, 1.807, 7.469], [7.974, 6.078, 5.354], [5.885, 1.434, 11.021], [6.774, 4.021, 6.333], [9.333, 6.546, 8.096], [8.223, 10.128, 14.16], [2.059, 8.61, 8.601], [9.528, 9.491, 11.799], [5.366, 3.629, 8.414], [9.555, 6.655, 9.724], [2.837, 3.448, 8.974], [5.029, 7.75, 9.424], [8.251, 4.642, 6.133], [4.784, 4.514, 10.726], [7.814, 7.824, 12.771], [2.954, 1.558, 13.124], [6.03, 10.327, 8.538], [4.247, 4.987, 6.37], [6.456, 0.287, 10.018], [10.263, 1.562, 8.621], [2.246, 8.699, 10.18], [8.074, 7.434, 7.542], [4.642, 2.486, 6.115], [9.298, 1.867, 5.849], [9.106, 3.44, 5.411], [6.538, 4.7, 15.356], [2.879, 0.58, 6.023], [8.917, 8.998, 13.234], [0.334, 6.327, 10.694], [4.71, 0.629, 7.997], [7.489, 8.835, 5.428], [5.694, 0.872, 12.496], [4.408, 0.924, 6.407], [1.406, 7.54, 10.993], [0.072, 0.078, 11.212], [7.22, 0.104, 7.484], [1.564, 2.238, 12.705], [5.75, 8.758, 8.301], [9.016, 5.047, 7.522], [2.831, 7.26, 6.467], [1.772, 3.075, 11.321], [9.822, 0.688, 9.904], [1.318, 0.357, 6.403], [1.547, 7.996, 7.194], [1.5, 3.653, 9.858], [1.02, 3.22, 13.828], [1.213, 5.23, 9.936], [7.268, 7.373, 6.108], [4.265, 6.544, 6.79], [8.201, 3.484, 13.704], [5.257, 3.793, 6.802], [1.049, 0.831, 7.94], [7.504, 3.353, 15.15], [5.643, 7.14, 6.148], [7.098, 10.354, 5.872], [5.304, 6.85, 13.21], [3.846, 8.486, 10.325], [0.276, 7.023, 7.476], [6.033, 4.111, 11.731], [5.263, 3.688, 13.123], [0.216, 3.01, 9.157], [8.124, 0.929, 5.211], [6.56, 6.948, 12.135], [1.602, 3.776, 16.757], [0.378, 1.89, 23.359], [0.379, 7.145, 23.357], [5.631, 3.044, 23.78], [0.957, 7.885, 19.152], [2.935, 2.463, 16.976], [9.133, 8.295, 23.782], [9.13, 9.73, 22.253], [0.579, 0.632, 19.384], [9.129, 10.249, 19.95], [2.124, 8.293, 23.783], [7.378, 7.147, 23.362], [7.378, 0.641, 21.772], [3.878, 0.641, 21.77], [2.129, 4.479, 22.26], [5.629, 8.294, 23.789], [9.129, 5.853, 23.73], [2.826, 6.376, 18.012], [2.485, 1.522, 18.758], [6.546, 8.405, 15.557], [3.859, 0.205, 19.544], [4.515, 5.009, 14.588], [7.241, 0.553, 19.475], [9.08, 4.756, 20.058], [7.382, 3.367, 21.966], [3.879, 5.892, 21.775], [0.382, 5.884, 21.777], [10.492, 5.92, 14.998], [0.38, 3.358, 21.968], [3.878, 7.143, 23.361], [5.626, 0.603, 23.727], [2.128, 9.728, 22.252], [5.315, 1.604, 18.777], [0.379, 8.608, 21.959], [2.132, 5.851, 23.732], [5.63, 4.484, 22.256], [5.474, 6.812, 19.402], [0.274, 6.078, 19.75], [5.011, 10.431, 15.044], [5.628, 9.732, 22.258], [9.133, 4.482, 22.259], [9.145, 3.72, 18.185], [5.668, 4.36, 20.195], [7.567, 2.511, 19.029], [4.687, 1.661, 14.025], [5.698, 9.923, 20.118], [2.127, 3.04, 23.788], [2.312, 0.949, 15.921], [3.879, 3.366, 21.971], [6.623, 1.96, 15.241], [4.689, 6.522, 15.907], [3.961, 5.505, 19.507], [7.93, 7.245, 17.876], [9.128, 0.6, 23.726], [3.88, 8.615, 21.972], [0.378, 0.634, 21.774], [10.408, 5.397, 17.87], [9.099, 7.328, 20.024], [7.378, 5.893, 21.778], [2.063, 4.979, 20.152], [7.382, 6.218, 19.65], [9.129, 3.042, 23.785], [5.627, 5.852, 23.73], [4.35, 3.971, 18.099], [7.379, 1.897, 23.355], [1.399, 5.665, 16.361], [7.378, 8.615, 21.971], [2.128, 0.598, 23.724], [3.878, 1.893, 23.356], [6.974, 10.345, 15.669], [2.104, 9.989, 20.217], [0.271, 10.049, 17.668], [10.278, 8.629, 14.127], [4.581, 8.316, 14.676], [9.942, 4.434, 13.675], [2.604, 8.688, 14.087], [1.246, 7.146, 13.616], [7.018, 5.385, 11.93], [5.948, 3.348, 18.738], [1.507, 7.876, 16.46], [2.607, 5.698, 14.559], [6.652, 6.499, 16.521], [9.3, 8.713, 18.385], [7.602, 10.283, 17.627], [10.313, 2.334, 18.86], [8.654, 3.333, 16.298], [0.391, 1.135, 12.386], [2.298, 8.086, 18.038], [7.097, 4.763, 18.108], [1.295, 9.762, 15.494], [4.082, 3.19, 15.382], [3.546, 9.271, 18.117], [1.553, 10.028, 10.765]]}, "structure_after_r2SCAN": {"cell_angstrom": [10.5, 10.5, 29.0], "elements": "O O O O O O Si O O O O Si O Si O O O O O O Si Si O O O Si O O Si Si O O Si O O O Si Si O O O Si O Si O Si O O O O O Si Si Si O O Si Si O Si O Si O Si O O O Si O O O Si O Hf Hf O O Hf O Hf Hf O O Hf O O Hf O O O O O Hf Hf Hf O O O O O O Hf O Hf O O O Hf O Hf O Hf Hf Hf O O Hf O O O O O O Hf O O O O O O O O Hf O O O Hf Hf O O Hf Hf O O O In In O In O Ge O O In In O O O O Ge O In O O O", "tags": "011100101001001010101011100101000010110010110100011001110010010011011101122211221122222221111111222122221222111221111121211112221121122121222111111111111111111111111", "positions_angstrom": [[5.513, 0.102, 5.524], [6.733, 2.767, 11.118], [10.398, 5.871, 12.15], [6.051, 7.349, 10.58], [1.048, 9.253, 6.287], [4.401, 6.578, 8.412], [4.325, 3.379, 9.606], [0.268, 1.223, 5.483], [4.448, 1.937, 10.335], [9.171, 1.807, 7.469], [7.974, 6.078, 5.354], [5.826, 1.396, 11.016], [6.774, 4.021, 6.333], [9.333, 6.546, 8.096], [8.058, 10.105, 14.074], [2.059, 8.61, 8.601], [9.422, 9.448, 11.742], [5.366, 3.629, 8.414], [9.52, 6.652, 9.712], [2.837, 3.448, 8.974], [4.998, 7.758, 9.41], [8.251, 4.642, 6.133], [4.753, 4.499, 10.714], [7.672, 7.795, 12.726], [2.76, 1.493, 13.069], [6.03, 10.327, 8.538], [4.247, 4.987, 6.37], [6.443, 0.268, 10.024], [10.263, 1.562, 8.621], [2.211, 8.686, 10.185], [8.074, 7.434, 7.542], [4.642, 2.486, 6.115], [9.298, 1.867, 5.849], [9.106, 3.44, 5.411], [6.323, 4.606, 15.216], [2.879, 0.58, 6.023], [8.758, 8.972, 13.16], [0.31, 6.302, 10.643], [4.71, 0.629, 7.997], [7.489, 8.835, 5.428], [5.558, 0.803, 12.465], [4.408, 0.924, 6.407], [1.368, 7.513, 10.981], [-0.027, 0.032, 11.161], [7.22, 0.104, 7.484], [1.401, 2.23, 12.653], [5.75, 8.758, 8.301], [9.016, 5.047, 7.522], [2.831, 7.26, 6.467], [1.724, 3.127, 11.326], [9.759, 0.633, 9.836], [1.318, 0.357, 6.403], [1.547, 7.996, 7.194], [1.496, 3.666, 9.842], [0.803, 3.187, 13.771], [1.207, 5.245, 9.852], [7.268, 7.373, 6.108], [4.265, 6.544, 6.79], [7.972, 3.355, 13.572], [5.257, 3.793, 6.802], [1.049, 0.831, 7.94], [7.283, 3.258, 15.024], [5.643, 7.14, 6.148], [7.098, 10.354, 5.872], [5.136, 6.795, 13.123], [3.818, 8.493, 10.327], [0.276, 7.023, 7.476], [5.964, 4.06, 11.747], [5.092, 3.607, 13.066], [0.203, 2.994, 9.186], [8.124, 0.929, 5.211], [6.433, 6.898, 12.112], [1.312, 3.637, 16.622], [0.053, 1.75, 23.202], [0.053, 7.005, 23.2], [5.306, 2.903, 23.624], [0.663, 7.738, 18.98], [2.66, 2.358, 16.868], [8.807, 8.154, 23.625], [8.804, 9.59, 22.097], [0.276, 0.52, 19.256], [8.815, 10.112, 19.826], [1.798, 8.152, 23.627], [7.053, 7.006, 23.206], [7.052, 0.501, 21.616], [3.552, 0.5, 21.614], [1.803, 4.339, 22.104], [5.304, 8.154, 23.633], [8.804, 5.712, 23.574], [2.547, 6.229, 17.829], [2.172, 1.402, 18.636], [6.338, 8.329, 15.398], [3.54, 0.064, 19.389], [4.268, 4.911, 14.497], [6.929, 0.426, 19.345], [8.757, 4.636, 19.911], [7.056, 3.227, 21.809], [3.553, 5.752, 21.619], [0.056, 5.743, 21.621], [10.193, 5.824, 14.872], [0.055, 3.218, 21.812], [3.552, 7.003, 23.205], [5.3, 0.463, 23.571], [1.802, 9.588, 22.095], [5.013, 1.475, 18.632], [0.053, 8.467, 21.802], [1.806, 5.71, 23.575], [5.305, 4.343, 22.1], [5.155, 6.68, 19.293], [-0.049, 5.958, 19.61], [4.784, 10.354, 14.988], [5.303, 9.591, 22.101], [8.807, 4.341, 22.103], [8.845, 3.59, 18.061], [5.351, 4.214, 20.044], [7.264, 2.377, 18.885], [4.488, 1.579, 13.96], [5.379, 9.799, 19.963], [1.801, 2.9, 23.632], [2.063, 0.844, 15.808], [3.554, 3.226, 21.814], [6.396, 1.876, 15.16], [4.466, 6.437, 15.795], [3.647, 5.367, 19.355], [7.656, 7.112, 17.752], [8.802, 0.46, 23.569], [3.554, 8.474, 21.816], [0.052, 0.493, 21.617], [10.103, 5.257, 17.736], [8.785, 7.208, 19.899], [7.052, 5.753, 21.621], [1.741, 4.864, 19.991], [7.062, 6.092, 19.51], [8.804, 2.902, 23.629], [5.301, 5.712, 23.573], [4.036, 3.83, 17.965], [7.054, 1.757, 23.198], [1.077, 5.522, 16.241], [7.052, 8.474, 21.814], [1.802, 0.458, 23.568], [3.552, 1.753, 23.2], [6.764, 10.262, 15.554], [1.794, 9.842, 20.059], [-0.039, 9.965, 17.534], [10.089, 8.572, 14.066], [4.351, 8.246, 14.584], [9.691, 4.352, 13.516], [2.393, 8.615, 14.009], [1.045, 7.067, 13.573], [6.936, 5.341, 11.969], [5.651, 3.221, 18.58], [1.19, 7.749, 16.31], [2.362, 5.598, 14.482], [6.443, 6.412, 16.336], [9.014, 8.597, 18.256], [7.337, 10.161, 17.507], [10.011, 2.228, 18.761], [8.444, 3.237, 16.152], [0.231, 1.146, 12.288], [2.01, 7.933, 17.869], [6.79, 4.629, 17.964], [1.028, 9.675, 15.396], [3.85, 3.102, 15.298], [3.241, 9.134, 17.95], [1.474, 9.995, 10.766]]}, "run_times": ["melt and quench of 2 cells with the learned potential PET-MAD, 64 runs (165 atoms): 2,403 to 6,592 s each on 4 vCPUs (AMD EPYC, Intel Xeon).", "r²SCAN relaxation, 128 runs (165 atoms): 144 to 1,420 s each on 16 vCPUs (AMD EPYC, Intel Xeon).", "HSE06 single point, 4 runs (165 atoms): 436 to 690 s each on 16 vCPUs (AMD EPYC, Intel Xeon)."]}